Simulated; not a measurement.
{"formula": "C14H10Br2Cu2N4", "space_group": "C2/c", "property": "point defect", "of": {"defect": "Cu vacancy"}, "method": {"name": "r²SCAN+rVV10 supercell at one k-point, searched from several starting structures in PBEsol, corrected for its size, and set against HSE06's band edges", "program": "VASP 6.6.1, with our DFT code for the band edges and the permittivity, and pydefect 0.10.1 for the correction"}, "notes": ["Charges from +3 to −1 were calculated, in a supercell of 128 atoms whose images lie 10.6 Å apart. There, at one mean-value k-point, away from Γ, VASP relaxed eleven defect structures with PBEsol, and then, with r²SCAN+rVV10, the best at each charge that the defect held. A relaxation stops, often at its first step in the second functional, once it is predicted to gain under 4 meV more in the first or 8 meV in the second, and that gain is counted. One that runs out of steps may have up to 50 meV left. The size correction (after Kumagai and Oba) uses a static permittivity of 3.6 to 6.6 by axis.", "The remaining notes are on the crystal's structure and ground state.", "r²SCAN binds monovalent Cu in halides too weakly against divalent Cu and the metal, by 0.3 to 0.5 eV for each Cu atom in our tests against measurement. So it makes the real CuCl, CuBr and CuI unstable, and halides with less Cu too stable.", "r²SCAN+rVV10 puts Cu's and Ag's filled d levels too high, so such a compound's gap is typically 0.6 to 1.1 eV too narrow, and can close."], "caution": "Some of these results are doubtful; see the notes after them.", "values": {"stable_charges": null, "transition_levels": null, "formation_energy_with_fermi_level_at_valence_band_top_eV": null, "formation_energy_with_fermi_level_in_mid_gap_eV": null}, "structure": {"cell": {"a": 10.616, "b": 16.894, "c": 9.164, "beta": 112.8}, "sites": [["Cu", "8f", 0.02, 0.1578, 0.1233], ["C", "8f", 0.0017, 0.0735, 0.8263], ["C", "8f", 0.0206, 0.2098, 0.8331], ["C", "8f", 0.0727, 0.2777, 0.9394], ["C", "8f", 0.1266, 0.3252, 0.1937], ["C", "8f", 0.1272, 0.3452, 0.8986], ["C", "8f", 0.1727, 0.3963, 0.1576], ["C", "8f", 0.1733, 0.4062, 0.0072], ["N", "8f", 0.0194, 0.1408, 0.9076], ["N", "8f", 0.0735, 0.268, 0.0862], ["H", "8f", -0.0045, 0.0185, 0.884], ["H", "8f", 0.1308, 0.3131, 0.3117], ["H", "8f", 0.1349, 0.3496, 0.7846], ["H", "8f", 0.2095, 0.4423, 0.2465], ["H", "8f", 0.2132, 0.4601, 0.9774], ["Br", "8f", 0.1952, 0.1108, 0.3757]], "relaxed_in": "r²SCAN+rVV10", "starting_structure": "a measured one from the Crystallography Open Database"}, "ground_state": {"method": "r²SCAN+rVV10", "program": "our DFT code", "energy_above_hull_meV_per_atom": 246, "magnetic_order": "none"}, "notes_on_the_results": {"notes": ["The band edges are HSE06's, by our DFT code, 1.7 eV apart. Aligned by the mean electrostatic potential, HSE06's valence-band top lies 0.71 eV below r²SCAN+rVV10's, and its conduction-band bottom 0.24 eV above r²SCAN+rVV10's, whose gap is 0.77 eV with the supercell's settings. Unless it is said below, a deep level stays put while those edges move, so its depth changes by that edge's shift.", "The defect's levels aren't settled, since at a charge of +1 and 0 a run didn't finish or didn't settle.", "The study goes on without counting those runs of the defect, so none of the numbers below is settled. That leaves no calculated state at a charge of +1 and 0, though one there may be stable. It may lie far lower, so any formation energy below may be far too high, and any charge beyond those that were calculated is a guess. As the Fermi level rises through the gap, the defect's charge goes from 0 to −1. (0/−1) isn't settled: at a charge of 0, a state that holds its hole may be missing. It isn't known whether the defect can turn positive.", "At a charge of −1, its 2 nearest N (at first 2.00 Å away) move by under 0.05 Å on average, and its nearest Br (at first 2.42 Å away) moves about 0.2 Å outwards.", "Formation energy, not settled: 1.08 eV with the Fermi level in mid-gap (1.69 eV or less at the valence-band top and 0.23 eV at the conduction-band bottom), with a chemical potential, counted from the element at 0 K, of 0.00 eV for Cu, in equilibrium with elemental C, elemental Cu and solid C₃H₆N₆. By these energies the crystal can't form from Br₂, H₂ and N₂ at 1000 K and 1 bar (−1.08 eV for Br, −0.71 eV for H and −1.03 eV for N), so, of the growths that its competing phases allow, the one that needs the least of those gases is taken, whether or not it is the best. These energies put the crystal 246 meV per atom above its competing phases of other formulas, so it is taken as level with them, which narrows the chemical potentials' range or fixes them.", "At a charge of +1 and 0 at least one starting structure didn't settle, or rearranged the whole cell, and is left out.", "These further numbers aren't settled. With a calculated band mass of 6.7 free-electron masses, a hydrogen-like model would bind the hole at a charge of 0 by roughly 4.2 eV, though it doesn't hold for so tight an orbit."], "on_the_method": {"known_error": "This sort of defect wasn't checked systematically, but donors' levels deeper than 0.1 eV were 0.4 eV from measured ones on average, and anion vacancies' 0.6 eV; formation energies were 0.5 eV off for Schottky and Frenkel pairs, nearly all in halides, and a like calculation of neutral oxygen vacancies was 0.8 eV off."}}, "run_times": {"this_property": ["Our DFT code, r²SCAN single point, 2 runs (64 atoms): 14 s (18 k-points) and 19 s (60 k-points) on 16 vCPUs (AMD EPYC).", "Our DFT code, r²SCAN single point with band energies, 3 runs (64 atoms): from 16 s (36 k-points, bands at 6 k-points) to 35 s (36 k-points, bands at 72 k-points) on 16 vCPUs, summing to 73 s.", "Our DFT code, HSE06 single point with band energies (64 atoms, 18 k-points, bands at 1 k-point): 6.3 min on 32 vCPUs (Intel Xeon).", "Our DFT code, r²SCAN DFPT Γ-point phonons, permittivity and Born charges with their ground state (64 atoms, 60 k-points, further k-points of its own for the field's response): 34 min on 16 vCPUs (Intel Xeon).", "pydefect, finite-size charge corrections, 9 runs: 2 to 3 s each on 4 vCPUs, summing to 21 s.", "Its runs, timed or not, include those on the perfect crystal, and any on an element, but not those behind its hull of competing phases."]}}